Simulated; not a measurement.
{"material": "Tl(0001) on NiSi₂(111) (fluorite structure)", "family": "metal films on silicides and a germanide", "design": {"metal": "Tl(0001)", "substrate": "NiSi2(111)"}, "interface": "Tl(0001) on NiSi₂(111) (fluorite structure)", "metal_structure": "hcp", "model": "A clean film on a clean face, at 0 K. It is strained to a common cell with at least six of its atoms to a layer, and never to a smaller one or a multiple of that, even where the two lattices match, so it usually meets the face at many different sites. The work of adhesion is the work to part them, or twice the metal's surface energy if that is less. The contact angle follows from it by the Young–Dupré equation.", "method": "r²SCAN+rVV10 with PAW at 450 eV, in the DFT code. The learned potential PET-MAD searched for the face's reconstruction and the film's placing, and DFT relaxed the lowest that it found, with the ceramic's lower half held and the film's outer layers rigid. There is no dipole correction. Each material's crystal and surface energy, and an insulator's band edges, were calculated once beforehand, and aren't among this design's timed runs.", "check_against_measurements": {"summary": "No measurement of wetting was found for these crystals, so the values are unchecked. On insulating oxides and halides, the same method's changes were 0.73 J/m² off, against 0.84 for predicting none.", "properties": {}}, "known_limit": "The work to part is the strained film's, while the metal's surface energy is the unstrained one. The contact angle, the cap on the work of adhesion and any interface energy therefore mix the two, and may be biased where the strain changes the film's area by over 5%, as it does in this cell. The size of that bias wasn't calculated.", "work_of_adhesion_J_per_m2": 0.94, "work_to_part_J_per_m2": 1.26, "work_to_part_before_sides_relax_J_per_m2": 1.33, "work_to_part_by_PET_MAD_J_per_m2": 0.98, "given_back_as_sides_relax_J_per_m2": {"film": 0.05, "ceramic": 0.02}, "contact_angle_degrees": 0, "metal_surface_energy_J_per_m2": 0.47, "ceramic_surface_energy_mean_of_both_faces_J_per_m2": 1.33, "first_layer_above_highest_ceramic_atom_angstrom": 2.48, "first_layer_to_nearest_ceramic_atom": {"Tl–Si": {"least_angstrom": 2.87, "mean_angstrom": 2.95, "film_atoms": 9, "film_atoms_near_the_least": 9, "near_means_within_angstrom": 0.35}, "Tl–Ni": {"least_angstrom": 3.07, "mean_angstrom": 3.51, "film_atoms": 9, "film_atoms_near_the_least": 3, "near_means_within_angstrom": 0.35}}, "in_the_top_angstrom_of_a_cell_of_the_bare_face": "1 Si and 1 Ni", "area_angstrom2": 87.6, "film_principal_strains": [-0.0391, -0.0391], "angle_as_laid_between_film_shortest_in_plane_bond_and_face_shortest_repeat_degrees": 19.1, "k_mesh": [3, 3, 1], "crystals": ["NiSi₂ is indexed in Fm-3m, with a = 5.376 Å, as DFT relaxed it. It started from the Crystallography Open Database's entry 1537763, which PET-MAD relaxed first."], "structure_relaxed_by_PET_MAD": {"cell_angstrom": [[-9.504, 3.292, 0.0], [-7.603, -6.584, 0.0], [0.0, 0.0, 30.017]], "elements": ["Si", "Si", "Si", "Si", "Si", "Si", "Si", "Ni", "Ni", "Ni", "Ni", "Ni", "Ni", "Ni", "Si", "Si", "Si", "Si", "Si", "Si", "Si", "Si", "Si", "Si", "Si", "Si", "Si", "Si", "Ni", "Ni", "Ni", "Ni", "Ni", "Ni", "Ni", "Si", "Si", "Si", "Si", "Si", "Si", "Si", "Si", "Si", "Si", "Si", "Si", "Si", "Si", "Ni", "Ni", "Ni", "Ni", "Ni", "Ni", "Ni", "Si", "Si", "Si", "Si", "Si", "Si", "Si", "Tl", "Tl", "Tl", "Tl", "Tl", "Tl", "Tl", "Tl", "Tl", "Tl", "Tl", "Tl", "Tl", "Tl", "Tl", "Tl", "Tl", "Tl", "Tl", "Tl", "Tl", "Tl", "Tl", "Tl", "Tl", "Tl", "Tl", "Tl", "Tl", "Tl", "Tl", "Tl", "Tl", "Tl", "Tl", "Tl"], "positions_angstrom": [[-9.514, -1.103, 5.5], [-7.613, 2.19, 5.5], [-5.712, -1.102, 5.5], [-11.415, -4.395, 5.5], [-1.911, -1.102, 5.5], [-7.613, -4.395, 5.5], [-13.316, -1.103, 5.5], [-11.411, -2.198, 6.205], [-9.51, 1.094, 6.205], [-7.61, -2.198, 6.205], [-5.709, 1.094, 6.205], [-3.808, -2.198, 6.205], [-9.51, -5.49, 6.205], [-15.213, -2.198, 6.205], [-13.312, -3.295, 6.907], [-11.411, -0.003, 6.907], [-9.51, -3.295, 6.907], [-7.609, -0.003, 6.907], [-5.708, -3.295, 6.907], [-3.808, -0.003, 6.907], [-0.006, -0.003, 6.907], [-11.407, -2.196, 8.491], [-9.506, 1.096, 8.491], [-7.606, -2.196, 8.491], [-5.705, 1.096, 8.491], [-3.804, -2.196, 8.491], [-9.506, -5.489, 8.491], [-15.209, -2.196, 8.491], [-13.306, -3.292, 9.264], [-11.405, -0.0, 9.264], [-9.504, -3.292, 9.264], [-7.603, -0.0, 9.264], [-5.702, -3.292, 9.264], [-3.802, -0.0, 9.264], [0.0, 0.0, 9.264], [-9.505, -1.098, 10.021], [-7.605, 2.191, 10.028], [-5.704, -1.099, 10.017], [-11.405, -4.391, 10.024], [-1.905, -1.097, 10.03], [-7.602, -4.39, 10.026], [-13.307, -1.1, 10.024], [-13.305, -3.306, 11.632], [-11.419, -0.002, 11.631], [-9.499, -3.289, 11.63], [-7.607, -0.009, 11.636], [-5.698, -3.295, 11.636], [-3.808, 0.0, 11.638], [-0.005, -0.007, 11.636], [-9.515, -1.101, 12.302], [-7.608, 2.179, 12.319], [-5.706, -1.102, 12.288], [-11.403, -4.387, 12.309], [-1.917, -1.099, 12.322], [-7.598, -4.389, 12.316], [-13.306, -1.111, 12.31], [-11.406, -2.195, 13.145], [-9.532, 1.081, 13.122], [-7.6, -2.183, 13.14], [-5.697, 1.08, 13.144], [-3.825, -2.202, 13.151], [-9.504, -5.467, 13.121], [-15.196, -2.215, 13.118], [-19.017, -3.931, 15.429], [-16.771, -1.364, 15.417], [-21.657, -5.79, 15.903], [-15.665, -4.607, 15.432], [-13.39, -2.272, 15.535], [-18.206, -7.05, 15.582], [-22.244, -2.613, 15.908], [-19.916, -0.525, 15.539], [-24.753, -4.752, 15.892], [-20.741, -4.38, 18.891], [-18.242, -2.192, 18.787], [-23.298, -6.599, 18.85], [-17.566, -5.472, 18.84], [-15.052, -3.276, 18.761], [-20.103, -7.656, 18.803], [-23.927, -3.295, 18.887], [-21.408, -1.076, 18.842], [-26.468, -5.495, 18.813], [-18.885, -4.176, 21.759], [-16.351, -1.981, 21.759], [-21.419, -6.371, 21.759], [-15.717, -5.274, 21.759], [-13.183, -3.079, 21.759], [-18.252, -7.468, 21.759], [-22.053, -3.079, 21.759], [-19.519, -0.884, 21.759], [-24.587, -5.274, 21.759], [-20.786, -4.542, 24.517], [-18.252, -2.347, 24.517], [-23.32, -6.737, 24.517], [-17.618, -5.64, 24.517], [-15.084, -3.445, 24.517], [-20.152, -7.834, 24.517], [-23.954, -3.445, 24.517], [-21.42, -1.25, 24.517], [-26.488, -5.64, 24.517]]}, "structure_relaxed_by_DFT": {"cell_angstrom": [[-9.504, 3.292, 0.0], [-7.603, -6.584, 0.0], [0.0, 0.0, 30.017]], "elements": ["Si", "Si", "Si", "Si", "Si", "Si", "Si", "Ni", "Ni", "Ni", "Ni", "Ni", "Ni", "Ni", "Si", "Si", "Si", "Si", "Si", "Si", "Si", "Si", "Si", "Si", "Si", "Si", "Si", "Si", "Ni", "Ni", "Ni", "Ni", "Ni", "Ni", "Ni", "Si", "Si", "Si", "Si", "Si", "Si", "Si", "Si", "Si", "Si", "Si", "Si", "Si", "Si", "Ni", "Ni", "Ni", "Ni", "Ni", "Ni", "Ni", "Si", "Si", "Si", "Si", "Si", "Si", "Si", "Tl", "Tl", "Tl", "Tl", "Tl", "Tl", "Tl", "Tl", "Tl", "Tl", "Tl", "Tl", "Tl", "Tl", "Tl", "Tl", "Tl", "Tl", "Tl", "Tl", "Tl", "Tl", "Tl", "Tl", "Tl", "Tl", "Tl", "Tl", "Tl", "Tl", "Tl", "Tl", "Tl", "Tl", "Tl", "Tl"], "positions_angstrom": [[-9.514, -1.103, 5.5], [-7.613, 2.19, 5.5], [-5.712, -1.102, 5.5], [-11.415, -4.395, 5.5], [-1.911, -1.102, 5.5], [-7.613, -4.395, 5.5], [-13.316, -1.103, 5.5], [-11.411, -2.198, 6.205], [-9.51, 1.094, 6.205], [-7.61, -2.198, 6.205], [-5.709, 1.094, 6.205], [-3.808, -2.198, 6.205], [-9.51, -5.49, 6.205], [-15.213, -2.198, 6.205], [-13.312, -3.295, 6.907], [-11.411, -0.003, 6.907], [-9.51, -3.295, 6.907], [-7.609, -0.003, 6.907], [-5.708, -3.295, 6.907], [-3.808, -0.003, 6.907], [-0.006, -0.003, 6.907], [-11.407, -2.196, 8.491], [-9.506, 1.096, 8.491], [-7.606, -2.196, 8.491], [-5.705, 1.096, 8.491], [-3.804, -2.196, 8.491], [-9.506, -5.489, 8.491], [-15.209, -2.196, 8.491], [-13.306, -3.292, 9.264], [-11.405, 0.0, 9.264], [-9.504, -3.292, 9.264], [-7.603, 0.0, 9.264], [-5.702, -3.292, 9.264], [-3.802, 0.0, 9.264], [0.0, 0.0, 9.264], [-9.506, -1.098, 10.048], [-7.606, 2.192, 10.047], [-5.703, -1.098, 10.052], [-11.405, -4.391, 10.046], [-1.903, -1.096, 10.048], [-7.602, -4.392, 10.049], [-13.307, -1.099, 10.045], [-13.301, -3.309, 11.624], [-11.423, -0.005, 11.627], [-9.5, -3.285, 11.628], [-7.604, -0.009, 11.639], [-5.702, -3.293, 11.638], [-3.811, -0.002, 11.638], [-0.004, -0.005, 11.62], [-9.516, -1.097, 12.314], [-7.607, 2.188, 12.313], [-5.705, -1.102, 12.317], [-11.399, -4.388, 12.309], [-1.908, -1.099, 12.316], [-7.602, -4.395, 12.319], [-13.309, -1.112, 12.308], [-11.408, -2.198, 13.084], [-9.524, 1.086, 13.068], [-7.61, -2.194, 13.101], [-5.697, 1.096, 13.104], [-3.808, -2.208, 13.104], [-9.508, -5.476, 13.074], [-15.194, -2.211, 13.069], [-18.994, -4.004, 15.364], [-16.778, -1.382, 15.362], [-21.664, -5.912, 15.865], [-15.623, -4.638, 15.358], [-13.35, -2.362, 15.503], [-18.184, -7.108, 15.565], [-22.145, -2.705, 15.862], [-19.879, -0.552, 15.532], [-24.695, -4.71, 15.86], [-20.748, -4.347, 18.702], [-18.249, -2.203, 18.498], [-23.317, -6.64, 18.712], [-17.602, -5.462, 18.582], [-15.087, -3.306, 18.488], [-20.119, -7.656, 18.618], [-23.976, -3.304, 18.751], [-21.444, -1.066, 18.686], [-26.512, -5.532, 18.653], [-18.88, -4.138, 21.522], [-16.346, -1.943, 21.522], [-21.414, -6.333, 21.522], [-15.712, -5.236, 21.522], [-13.178, -3.041, 21.522], [-18.246, -7.43, 21.522], [-22.048, -3.041, 21.522], [-19.514, -0.846, 21.522], [-24.582, -5.236, 21.522], [-20.781, -4.504, 24.28], [-18.246, -2.309, 24.28], [-23.315, -6.699, 24.28], [-17.613, -5.601, 24.28], [-15.078, -3.407, 24.28], [-20.147, -7.796, 24.28], [-23.949, -3.407, 24.28], [-21.414, -1.212, 24.28], [-26.483, -5.601, 24.28]]}, "work_of_adhesion_is_capped": "The calculated work to part is larger than the metal's own work of cohesion, so the work of adhesion is the latter. The work to part is the interface's, and a margin of under about 0.1 J/m² doesn't settle which would break first.", "run_times": ["search of a film's placings with PET-MAD (99 atoms): 57 s on 16 vCPUs (AMD EPYC).", "r²SCAN+rVV10 relaxation of a slab, 5 runs (36 to 99 atoms): 29 to 287 s each on 16 vCPUs (AMD EPYC)."]}